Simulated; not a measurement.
{"formula": "Ba2HfTaS6", "space_group": "R-3m", "property": "electric field gradients and quadrupole couplings", "method": {"name": "r²SCAN", "program": "dft", "known_error": "In our tests on 74 crystals, 83 quadrupole couplings of various elements lay typically 10% from the measured ones, and within 25% four times in five, though small ones can be far off."}, "notes": ["The gradients are for atoms at rest. Vzz is the tensor's principal value of largest size. A coupling is the size of eQVzz/h, for the isotope's tabulated quadrupole moment Q (Stone, IAEA, INDC(NDS)-0833, 2021). A site's number counts its element's sites in the structure's order.", "Spin–orbit coupling is left out, which can move the gradients at and beside Hf and Ta. In our tests it moved some heavy elements' by next to nothing, and Bi's in Bi₂Se₃ by over half."], "caution": "Some of these results are doubtful; see the notes after them.", "structure": {"cell": {"a": 6.967, "c": 34.671}, "sites": [["Ba", "6c", 0, 0, 0.1269], ["Ba", "6c", 0, 0, 0.2924], ["Hf", "6c", 0, 0, 0.4167], ["Ta", "3a", 0, 0, 0], ["Ta", "3b", 0, 0, 0.5], ["S", "18h", 0.1643, 0.8357, 0.0401], ["S", "18h", 0.1645, 0.8355, 0.2078]], "relaxed_in": "r²SCAN", "starting_structure": "a calculated one from the Alexandria database"}, "values": {"sites": {"Ba1": {"Vzz_1e21_V_per_m2": 1.67, "asymmetry": 0.0, "isotope": "137Ba", "quadrupole_coupling_size_MHz": 9.5, "highest_NQR_line_MHz": 4.75}, "Ba2": {"Vzz_1e21_V_per_m2": 0.99, "asymmetry": 0.0, "isotope": "137Ba", "quadrupole_coupling_size_MHz": 5.63, "highest_NQR_line_MHz": 2.81}, "Hf": {"Vzz_1e21_V_per_m2": -13.0, "asymmetry": 0.0, "isotope": "177Hf", "quadrupole_coupling_size_MHz": 1061, "highest_NQR_line_MHz": 227}, "Ta1": {"Vzz_1e21_V_per_m2": null}, "Ta2": {"Vzz_1e21_V_per_m2": -33.3, "asymmetry": 0.0, "isotope": "181Ta", "quadrupole_coupling_size_MHz": 2554, "highest_NQR_line_MHz": 547}, "S1": {"Vzz_1e21_V_per_m2": 2.22, "asymmetry": 0.03, "Vzz_axis": "along its bonds to Hf and Ta", "isotope": "33S", "quadrupole_coupling_size_MHz": 3.73, "highest_NQR_line_MHz": 1.87}, "S2": {"Vzz_1e21_V_per_m2": 1.72, "asymmetry": 0.27, "Vzz_axis": "at 16° to its shortest bond (to Ta)", "isotope": "33S", "quadrupole_coupling_size_MHz": 2.89, "highest_NQR_line_MHz": 1.46}}}, "ground_state": {"method": "r²SCAN", "program": "dft", "energy_above_hull_meV_per_atom": 49, "magnetic_order": "none"}, "notes_on_the_results": {"notes": ["In 10²¹ V/m², Vzz comes out as +0.09 (asymmetry 0.00) at Ta1. That isn't given as a value, since it changes much with the k-points.", "By Löwdin's projections, S1's p orbital along the axis of Vzz holds 1.52 electrons, and the two across it 1.61 each on average; S2's p orbital along the axis of Vzz holds 1.53 electrons, and the two across it 1.58 each on average. These counts move charge from anions to cations, so they compare only between sites with like neighbours, and to about 0.03 electron. In our tests an imbalance of under 0.2 electron followed the gradient poorly.", "At Ba1, Ba2, Hf and Ta2, a coarser mesh of k-points may change the gradient by up to a quarter, or by 0.04 × 10²¹ V/m² where it is small.", "The remaining notes are on the crystal's structure and ground state.", "The ground state's bands, in r²SCAN, touch or overlap only slightly, and that functional can close a real gap.", "Spin–orbit coupling takes the ground state's density of states at the Fermi level from 0.09 to 0.12 per eV per atom."]}, "run_times": {"this_property": ["r²SCAN single point with electric field gradients, 2 runs (20 atoms): 9 s (196 k-points) and 25 s (500 k-points) on 16 vCPUs (Intel Xeon).", "r²SCAN single point (20 atoms, 196 k-points): 14 s on 16 vCPUs (Intel Xeon).", "Together these used 13 vCPU-minutes."]}}